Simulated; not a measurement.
{"formula": "Rb2PaF7", "space_group": "C2/c", "property": "Seebeck coefficient against doping and temperature", "of": {"carriers": "holes"}, "method": {"name": "Boltzmann equation at a constant relaxation time, on r²SCAN's bands with spin–orbit coupling", "program": "The DFT code and BoltzTraP2 26.3.1", "known_error": "In our only tests with gaps over 1 eV in r²SCAN, on three oxides and TiCoSb, whose gaps reach 2.2 eV, it fell short of all 14 measured coefficients, typically by a third."}, "notes": ["BoltzTraP2 interpolated the bands from 40 k-points that symmetry leaves distinct, and misses further points near the edges by about 1 meV.", "Each mass is that of one parabolic band with as many holes and the same conductivity or Seebeck coefficient.", "The values without an axis are for grains of all orientations side by side. In so low a symmetry the axes are the conductivity's principal ones, which are found anew at each doping and temperature.", "While one sign of carrier conducts, the coefficient depends on how the relaxation time changes with energy, and not on its length. The second set of values has scattering in proportion to the density of states, which in doped crystals missed measurements by more, nearly always falling short, and sometimes had the wrong sign.", "Doping only moves the Fermi level in the static crystal's bands, which is crude at 10²¹ per cm³. Phonon drag and polarons are left out, and whether the crystal can be so doped or so heated isn't calculated.", "The remaining notes are on the crystal's structure and ground state.", "Few compounds of Pa have been made, so a missing competing phase is likelier than usual.", "Where empty 5f levels set the gap, that in r²SCAN can be far narrower than a hybrid functional's, and we haven't tested it against measurement.", "With spin–orbit coupling a gap in r²SCAN is usually too narrow, so it needn't be nearer the real one than the gap without."], "caution": "Some of these results are doubtful; see the notes after them.", "structure": {"cell": {"a": 14.114, "b": 6.972, "c": 8.208, "beta": 124.75}, "sites": [["Rb", "8f", 0.1723, 0.0093, 0.112], ["Pa", "4e", 0, 0.4733, 0.25], ["F", "4e", 0, 0.1563, 0.25], ["F", "8f", 0.073, 0.3712, 0.0798], ["F", "8f", 0.1102, 0.2864, 0.7911], ["F", "8f", 0.1713, 0.3821, 0.4872]], "relaxed_in": "r²SCAN", "starting_structure": "a measured one from the Crystallography Open Database"}, "values": {"net_doping_per_cm3": [1e+18, 1e+19, 1e+20, 1e+21], "seebeck_coefficient_microvolt_per_K": {"300 K": [736, 537, 339, 141], "600 K": [791, 593, 394, 196], "900 K": [827, 628, 430, 232]}, "seebeck_coefficient_with_scattering_by_density_of_states_microvolt_per_K": {"300 K": [695, 497, 298, 104], "600 K": [766, 568, 370, 172], "900 K": [808, 610, 411, 214]}, "seebeck_coefficient_by_axis_microvolt_per_K": {"best conducting": {"300 K": [735, 537, 340, 154], "600 K": [809, 611, 413, 216], "900 K": [848, 650, 451, 253]}, "second": {"300 K": [752, 553, 353, 141], "600 K": [781, 582, 384, 181], "900 K": [808, 610, 411, 211]}, "third": {"300 K": [717, 518, 320, 119], "600 K": [769, 571, 372, 171], "900 K": [801, 603, 404, 204]}}, "conductivity_over_relaxation_time_1e18_per_ohm_m_s": {"300 K": [0.0016, 0.016, 0.16, 1.3], "600 K": [0.00081, 0.0081, 0.08, 0.71], "900 K": [0.00054, 0.0054, 0.053, 0.49]}, "conductivity_over_relaxation_time_by_axis_1e18_per_ohm_m_s": {"best conducting": {"300 K": [0.0021, 0.021, 0.2, 1.7], "600 K": [0.0011, 0.011, 0.11, 1.0], "900 K": [0.00082, 0.0082, 0.081, 0.77]}, "second": {"300 K": [0.0015, 0.015, 0.15, 1.2], "600 K": [0.00077, 0.0077, 0.075, 0.65], "900 K": [0.00048, 0.0048, 0.047, 0.42]}, "third": {"300 K": [0.0013, 0.013, 0.13, 0.95], "600 K": [0.00055, 0.0055, 0.054, 0.45], "900 K": [0.00033, 0.0033, 0.032, 0.29]}}, "fermi_level_below_the_valence_band_top_eV": {"300 K": [-0.18, -0.12, -0.06, 0.01], "600 K": [-0.41, -0.29, -0.17, -0.04], "900 K": [-0.65, -0.47, -0.29, -0.11]}, "conductivity_mass_in_electron_masses": {"300 K": [17, 17, 18, 22], "600 K": [35, 35, 35, 40], "900 K": [52, 52, 53, 57]}, "seebeck_mass_in_electron_masses": {"300 K": [6.5, 6.5, 6.4, 5.6], "600 K": [5.0, 5.0, 5.0, 4.6], "900 K": [4.4, 4.4, 4.4, 4.2]}, "highest_power_factor_over_relaxation_time_1e10_W_per_m_K2_s": {"300 K": 2.9, "600 K": 2.7, "900 K": 2.6}, "doping_at_that_power_factor_per_cm3": {"300 K": 5e+20, "600 K": 1e+21, "900 K": 1e+21}, "seebeck_coefficient_at_that_power_factor_microvolt_per_K": {"300 K": 194, "600 K": 199, "900 K": 232}, "gap_of_these_bands_eV": 4.33}, "ground_state": {"method": "r²SCAN", "program": "dft", "energy_above_hull_meV_per_atom": 0, "magnetic_order": "none"}, "notes_on_the_results": {"notes": ["The holes are so heavy that they may hop rather than move in bands, which the calculation assumes.", "The bands have a gap of 4.33 eV, against a gap of 4.68 eV without spin–orbit coupling. r²SCAN puts empty f bands too low and filled ones too high, so these results would be unreliable if the narrow f bands of Pa lay near a band edge, which this calculation doesn't tell.", "Within 0.3 eV of their top, the valence bands have maxima at the zone-boundary point k = (1, 0, 0) (one valley), at the zone-boundary point k = (0, 0, 0.5) (one valley, 0.08 eV lower), at the zone-boundary point k = (0.5, 0.5, 0) (one valley, 0.21 eV lower) and at Γ (one valley, 0.28 eV lower). Here k is in the reciprocal axes of the conventional cell. Valleys with a barrier of under 15 meV between them count as one.", "The highest power factor is sought among the dopings of 10¹⁷ to 10²¹ per cm³ that give the coefficient the carriers' own sign, and leave the Fermi level within 0.5 eV of the gap. At 900 K it is still rising at one of those limits."]}, "run_times": {"this_property": ["r²SCAN+SOC single point with band energies, 2 runs (20 atoms, 30 k-points, bands at 40 k-points): 23 to 39 s each on 16 vCPUs (Intel Xeon).", "BoltzTraP2, band interpolation and Boltzmann transport (20 atoms, 32 bands, 40 irreducible k-points): 9 s on 4 vCPUs (AMD EPYC).", "BoltzTraP2, band interpolation and search for valleys (20 atoms, 32 bands, 40 irreducible k-points): 3 s on 4 vCPUs (AMD EPYC).", "Together these used 17 vCPU-minutes."]}}